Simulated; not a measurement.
{"formula": "Ni2Si", "space_group": "P6_3/mmc", "property": "shifts of the vibrations at Γ with pressure", "method": {"name": "harmonic modes at Γ, from force constants by perturbation theory in r²SCAN, in cells with 2% less and more volume, with the shape and atoms relaxed", "program": "The DFT code, with our own scripts for the modes and their slopes", "known_error": "In our only test on a metal, Sb, the slope was nearly twice the measured one, while in 14 insulators without moments, half of 62 measured slopes, all under 10 cm⁻¹ per GPa, were met within 0.4."}, "notes": ["A Grüneisen parameter is −d ln ν/d ln V, and a slope is that times the frequency over the bulk modulus, both at zero pressure and 0 K.", "In our tests, two codes' Grüneisen parameters differed by up to 0.15 for lines above 170 cm⁻¹, and mostly by up to 0.4 for those from 90 to 150, and none under 90 was compared. For a line near 90 cm⁻¹ that pressure softens fast, they were −5.9 and −4.4.", "The k-points can move a metal's low modes far: in our tests a denser mesh raised one by half in one metal, and made a large imaginary one real in another.", "The remaining notes are on the crystal's structure and ground state.", "A real form can lie above another if it is made at high pressure or temperature. DFT can also misrank two forms, as r²SCAN puts rutile above anatase, and hcp Co above bcc."], "caution": "Some of these results are doubtful; see the notes after them.", "structure": {"cell": {"a": 3.87, "c": 4.926}, "sites": [["Ni", "2a", 0, 0, 0], ["Ni", "2c", "1/3", "2/3", 0.25], ["Si", "2d", "1/3", "2/3", 0.75]], "relaxed_in": "r²SCAN", "starting_structure": "a calculated one from the Materials Project"}, "values": {"highest_mode_slope_cm-1_per_GPa": 3.0, "highest_mode_gruneisen_parameter": 1.62, "least_gruneisen_parameter_of_modes_from_50_cm-1": -0.7, "modes": [{"frequency_cm-1": 119, "symmetry": "B1g", "allowed_in": "neither Raman nor infrared", "gruneisen_parameter": -0.7, "slope_cm-1_per_GPa": -0.4, "kinetic_energy_and_motion": "Ni 72%, Si 28%"}, {"frequency_cm-1": 135, "symmetry": "E2g", "allowed_in": "Raman", "gruneisen_parameter": 1.8, "slope_cm-1_per_GPa": 1.1, "kinetic_energy_and_motion": "Ni 71%, Si 29%"}, {"frequency_cm-1": 152, "symmetry": "E2u", "allowed_in": "neither Raman nor infrared", "gruneisen_parameter": 3.1, "slope_cm-1_per_GPa": 2.1, "kinetic_energy_and_motion": "Ni 100%"}, {"frequency_cm-1": 176, "symmetry": "A2u", "allowed_in": "infrared", "gruneisen_parameter": 5.45, "slope_cm-1_per_GPa": 4.3, "kinetic_energy_and_motion": "Si 78%, Ni 22%; stretches Ni–Si"}, {"frequency_cm-1": 206, "symmetry": "A2u", "allowed_in": "infrared", "gruneisen_parameter": 2.1, "slope_cm-1_per_GPa": 1.9, "kinetic_energy_and_motion": "Ni 98%"}, {"frequency_cm-1": 230, "symmetry": "E1u", "allowed_in": "infrared", "gruneisen_parameter": 2.58, "slope_cm-1_per_GPa": 2.6, "kinetic_energy_and_motion": "Ni 86%"}, {"frequency_cm-1": 271, "symmetry": "B1g", "allowed_in": "neither Raman nor infrared", "gruneisen_parameter": 3.12, "slope_cm-1_per_GPa": 3.8, "kinetic_energy_and_motion": "Si 72%, Ni 28%; stretches Ni–Si"}, {"frequency_cm-1": 308, "symmetry": "B2u", "allowed_in": "neither Raman nor infrared", "gruneisen_parameter": 2.36, "slope_cm-1_per_GPa": 3.2, "kinetic_energy_and_motion": "Ni 100%"}, {"frequency_cm-1": 396, "symmetry": "E1u", "allowed_in": "infrared", "gruneisen_parameter": 1.59, "slope_cm-1_per_GPa": 2.8, "kinetic_energy_and_motion": "Si 67%, Ni 33%; stretches Ni–Si"}, {"frequency_cm-1": 409, "symmetry": "E2g", "allowed_in": "Raman", "gruneisen_parameter": 1.62, "slope_cm-1_per_GPa": 3.0, "kinetic_energy_and_motion": "Si 71%, Ni 29%; stretches Ni–Si"}], "bulk_modulus_GPa": 225, "percent_change_of_axes_for_1_percent_of_volume": {"a": 0.28, "c": 0.43}}, "measured": ["Measured on Ni2Si (orthorhombic Pbnm, Pnma): bulk modulus 147 GPa (x-ray diffraction)."], "ground_state": {"method": "r²SCAN", "program": "dft", "energy_above_hull_meV_per_atom": 50, "magnetic_order": "none"}, "notes_on_the_results": {"notes": ["If it's really a metal, free electrons largely hide the infrared lines.", "Its harmonic spectrum, by frozen waves, has a mode of 71i cm⁻¹ at M, so the crystal may distort at 0 K, and all of this is for the undistorted structure.", "The remaining notes are on the crystal's structure and ground state.", "The crystal lies 50 meV per atom above another structure of this formula, a measured one (COD 2310985) in space group Pnma."]}, "run_times": {"this_property": ["r²SCAN relaxation in a fixed cell, 4 runs (6 atoms, 1,690 k-points, 1 step): 7 to 12 s each on 4 vCPUs (AMD EPYC), summing to 39 s.", "r²SCAN relaxation in a fixed cell (6 atoms, 1,690 k-points, 1 step): 7 s on 16 vCPUs (AMD EPYC).", "r²SCAN DFPT Γ-point phonons with their ground state, 3 runs (6 atoms, 1,690 k-points): 3.7 to 5.0 min each on 16 vCPUs (AMD EPYC), summing to 13 min.", "Together these used 3.5 vCPU-hours."]}}